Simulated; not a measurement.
{"formula": "Th2Re2Si2C", "space_group": "C2/m", "property": "electric field gradients and quadrupole couplings", "method": {"name": "r²SCAN", "program": "dft", "known_error": "In our tests on 74 crystals, 83 quadrupole couplings of various elements lay typically 10% from the measured ones, and within 25% four times in five, though small ones can be far off."}, "notes": ["The gradients are for atoms at rest. Vzz is the tensor's principal value of largest size. A coupling is the size of eQVzz/h, for the isotope's tabulated quadrupole moment Q (Stone, IAEA, INDC(NDS)-0833, 2021). The gradients are calculated with harder PAW data than usual, which can change the gradients at elements other than Re by about a tenth.", "Spin–orbit coupling is left out, which can move the gradients at and beside Th and Re. In our tests it moved some heavy elements' by next to nothing, and Bi's in Bi₂Se₃ by over half."], "caution": "Some of these results are doubtful; see the notes after them.", "structure": {"cell": {"a": 11.156, "b": 4.236, "c": 7.018, "beta": 128.49}, "sites": [["Th", "4i", 0.4381, 0, 0.1736], ["Re", "4i", 0.2065, 0, 0.3075], ["Si", "4i", 0.1608, 0, 0.6076], ["C", "2a", 0, 0, 0]], "relaxed_in": "r²SCAN", "starting_structure": "a calculated one from the Open Quantum Materials Database"}, "values": {"sites": {"Th": {"Vzz_1e21_V_per_m2": 11.1, "asymmetry": 0.93, "isotope": "229Th", "quadrupole_coupling_size_MHz": 833, "highest_NQR_line_MHz": 223}, "Re": {"Vzz_1e21_V_per_m2": -16.6, "asymmetry": 0.65, "Vzz_axis": "towards a neighbouring C", "isotope": "187Re", "quadrupole_coupling_size_MHz": 781, "highest_NQR_line_MHz": 219}, "Si": {"Vzz_1e21_V_per_m2": 3.91, "asymmetry": 0.6}, "C": {"Vzz_1e21_V_per_m2": -3.47, "asymmetry": 0.27}}}, "ground_state": {"method": "r²SCAN", "program": "dft", "energy_above_hull_meV_per_atom": 0, "magnetic_order": "none"}, "notes_on_the_results": {"notes": ["By Löwdin's projections, Re's d orbitals hold 6.05 electrons, and dxy + dx²−y² − (dxz + dyz)/2 − dz² is +0.19, with z along the axis of Vzz. These counts move charge from anions to cations, so they compare only between sites with like neighbours, and to about 0.03 electron. A positive imbalance makes Vzz more positive, but uneven p orbitals, which aren't counted, often outweigh it.", "At Th, Si and C, a coarser mesh of k-points may change the gradient by up to a quarter, or by 0.04 × 10²¹ V/m² where it is small.", "Where the asymmetry is near 1, Vzz's sign and axis say little."]}, "run_times": {"this_property": ["r²SCAN single point with electric field gradients, 2 runs (7 atoms, 800 eV cutoff): 38 s (1,536 k-points) and 70 s (3,200 k-points) on 16 vCPUs (AMD EPYC).", "r²SCAN single point (7 atoms, 672 k-points): 34 s on 4 vCPUs (AMD EPYC).", "Together these used 31 vCPU-minutes."]}}